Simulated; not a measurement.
{"fragment": "cyclo[CH(Si)CHCHCHCH]", "formula": "SiC5H5", "face": "IrSi(011)", "about": "Part of a network of reactions for the thermal atomic layer deposition of IrSi on itself. The slab was cut from the crystal at rev-vdW-DF2's lattice (a = 5.556, b = 3.295, c = 6.265 Å), and is 7.4 Å thick, with its lowest 50% of atoms held and Si outermost. In rev-vdW-DF2 it had the lowest surface energy, by only 1 to 3%, of 38 endings of 9 low-index faces that aren't polar, each in its smallest cell, at chemical potentials midway between those of the film's equilibria with its two neighbouring solids. In rev-vdW-DF2's tests of this slab with Cl, CO and an adatom, a finer k-mesh than the energies' moved an energy of adsorption by up to 0.03 eV (1.6%), and more held layers by 0.07 eV (4.1%), where the percentages are of those energies' mean size.", "method": "Plane-wave PAW DFT. rev-vdW-DF2 made the structures and vibrations, from starts that learned potentials proposed, and r²SCAN+rVV10, optB88-vdW and RPBE are single points on those structures. optB88-vdW is close kin to rev-vdW-DF2, so their agreement shows little, and RPBE has no dispersion, so it binds large fragments too weakly. A star marks what is adsorbed. Each fragment is alone in its cell on a clean face, where a film that grows is crowded and rough. Energies are electronic, with no zero-point energy unless they say so. The slab is Ir48Si48, with its lowest 48 atoms held, in a cell of 1.57 nm² by 25 Å, with a dipole correction. Its k-mesh is 2×2 shifted for structures and 2×2 shifted for energies, which are extrapolated from a Gaussian smearing of 0.2 eV. Each energy had a search for lower electronic states. rev-vdW-DF2's also tested for a magnet, and the other methods have spin only where it found one. Free molecules and solids were relaxed in rev-vdW-DF2 too, in cells and meshes of their own, and each method has one cutoff for them and the slab. Atoms count as bonded within 1.22 times the sum of their covalent radii plus 0.1 Å, and hollows of different stacking aren't told apart. Wavenumbers are with the slab held still, so by the reduced mass the stretch of a bond to one of its atoms is too low, by up to about half where that atom is much the lighter.", "search": "The learned potential PET-MAD relaxed 112 starts, which were made by docking it at random sites. It then tried 96 changes to the lowest. Another learned potential relaxed 144 more starts. DFT relaxed 5 of the proposed structures.", "known_errors": ["Against 9 binding energies of H, O and small molecules on Ru, Rh and Ir, derived from measurements, the mean absolute error was 0.33 eV (29% of the mean size) in rev-vdW-DF2, 0.49 (43%) in r²SCAN+rVV10, 0.33 (29%) in optB88-vdW and 0.29 (25%) in RPBE. In rev-vdW-DF2, all of them were too strong. RPBE's error is mostly that of NH₃ and two alkanes, which it binds too weakly or not at all. In rev-vdW-DF2, 7 differences between them of over 0.2 eV (0.61 on average) were 25% off, and 100% had the right sign. So rev-vdW-DF2 missed our pass mark (0.2 eV and 25%, with differences under 50% off and 85% right in sign). Trends between faces are barely tested. No measured case had a halogen, a precursor or a large ligand, or was on Mo or a compound.", "A random 75 early fragments were searched again, about three times as hard and from another seed. In rev-vdW-DF2 that found a state over 0.1 eV lower (3% of a mean formation energy) in 6 of them, by at most 0.8 eV. The larger ones among them had had about 50 to 65 starts on PET-MAD, where later ones have 112."], "first_starts_that_became_something_else_on_PET-MAD": {"[CH]1[CH][CH]2[Si][CH]2[CH]1*": 8, "(Cp)* + Si*": 8, "[CH]1[CH][CH]2[CH]3[CH]1[Si]23*": 7, "[CH]12[CH]3[CH]4[CH]5[CH]1[Si]2345*": 4, "others": 7}, "formation_energy_eV": {"reaction": "SiH4(g) + 5 CH4(g) → cyclo[CH(Si)CHCHCHCH]* + 9.5 H2(g)", "rev-vdW-DF2": 4.09, "r²SCAN+rVV10": 4.73, "optB88-vdW": 4.23, "RPBE": 5.84, "range": "1.75 eV, 37% of their mean size (0.64 eV without RPBE)", "signs": "agree"}, "in_rev-vdW-DF2": {"bonded": "Si to 3 Ir and 2 Si; C to 1 Si (×2)", "bonds_to_the_slab_Å": {"Si1–Ir(s)": [2.33, 2.54, 2.58], "Si1–Si(s)": [2.75, 2.79], "C4–Si(s)": [1.97], "C10–Si(s)": [1.96]}, "own_bonds_Å": {"Si1–C2": 1.96, "C2–C4": 1.56, "C4–C6": 1.5, "C6–C8": 1.35, "C2–C10": 1.56, "C8–C10": 1.5}, "bader_charge_e": -0.36, "bader_charges_e": {"Si1": 1.27, "C2": -0.56, "C4": -0.55, "C6": -0.06, "C8": -0.05, "C10": -0.57}, "work_function_eV": {"clean": 4.95, "with_it": 4.61}, "d_band_centre_of_the_bonded_atoms_when_clean_eV": -2.12, "largest_move_of_a_slab_atom_Å": 0.31, "poses_and_their_eV_above_it_on_the_structures_mesh": [["Si to 3 Ir and 2 Si; C to 1 Si (×2)", 0.0], ["Si to 4 Ir and 2 Si; C to 1 Si (×2)", 0.12], ["Si to 3 Ir and 3 Si; C to 1 Si (×2)", 0.22], ["Si to 3 Ir and 2 Si", 0.39]], "structure_Å": "Si1 0.00 0.00 0.86; C2 0.59 -1.24 2.26; H3 0.31 -0.89 3.27; C4 0.17 -2.73 2.08; H5 -0.72 -3.00 2.67; C6 1.43 -3.48 2.43; H7 1.46 -4.56 2.55; C8 2.52 -2.67 2.41; H9 3.55 -3.01 2.54; C10 2.15 -1.25 2.12; H11 2.64 -0.50 2.76; Si(s) -0.39 1.09 -1.63; Ir(s) 0.22 -1.24 -1.09; Ir(s) 1.74 1.33 -0.43; Ir(s) -2.25 -0.09 -0.41; Si(s) 2.58 -0.88 0.25; Si(s) -0.03 -3.30 0.20"}, "run_times": ["a search for a fragment's poses with the learned potential PET-MAD (107 atoms): 669 s on 16 vCPUs (AMD EPYC).", "relaxations with a learned potential, and not DFT (107 atoms): 33 s on one shared H100.", "rev-vdW-DF2 relaxation of a slab, 6 runs (96 to 107 atoms): 55 to 310 s each on 16 vCPUs (AMD EPYC, Intel Xeon).", "rev-vdW-DF2 single point on a slab, with a search for lower electronic states, 3 runs (96 to 107 atoms): 29 to 266 s each on 16 vCPUs (AMD EPYC).", "r²SCAN+rVV10 single point on a slab, with a search for lower electronic states, 2 runs (96 to 107 atoms): 116 to 263 s each on 16 vCPUs (AMD EPYC).", "optB88-vdW single point on a slab, with a search for lower electronic states, 2 runs (96 to 107 atoms): 31 to 66 s each on 16 vCPUs (AMD EPYC).", "RPBE single point on a slab, with a search for lower electronic states, 2 runs (96 to 107 atoms): 21 to 32 s each on 16 vCPUs (AMD EPYC).", "rev-vdW-DF2 force constants of an adsorbate by finite differences in the DFT code, 2 runs (107 atoms): 694 to 2,607 s each on 16 vCPUs (AMD EPYC, Intel Xeon)."]}